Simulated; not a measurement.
{"formula": "Li2NiSn3O8", "space_group": "R-3m", "property": "relaxed structure and formation energy", "method": {"name": "r²SCAN+U (U = 2.4 eV on Ni)", "program": "dft", "known_error": "On oxides and halides with a U in our tests, it missed measured formation enthalpies by 0.03 eV per atom and volumes by 1% on average. Its competing phases and elements may have used any of our builds. Put on one zero, their energies agreed within 0.13 meV per atom in nine of ten, but about one magnetic run in fifty ended in another state."}, "notes": ["A learned potential took the relaxation's first steps, and DFT finished it. No distortion of lower symmetry was looked for, except any that an order of spins or orbitals brings, so the crystal may be unstable against one.", "The values with spin–orbit coupling rest on a further run, with no atom moved and the spins started along c. All the others leave it out.", "The hull is built from a list of measured and predicted phases of these elements, in the same method. Most of those were relaxed by a learned potential and then loosely by DFT, which in a few left the potential's cell as it was.", "The energies of the metals with a U, and of O₂, F₂ and Cl₂, each have a shift that is fitted to measured formation enthalpies.", "A label such as O1 counts that element's sites, in the structure's order.", "The formation energy is relative to bcc Li, Ni's fitted energy, grey Sn and O₂'s fitted energy.", "Our list of phases has no other structure of this formula, so none was compared.", "Its gap is called direct or indirect in the zone of the magnetic cell, which is twice as large as the crystal's primitive cell and folds its bands.", "In our tests on oxides of divalent Mn or Ni, the gap in r²SCAN with a U was mostly too narrow, by up to 1.8 eV.", "r²SCAN+U can choose the wrong magnetic order, or give one to a crystal that really has none."], "structure": {"cell": {"a": 6.242, "c": 14.725}, "sites": [["Li", "6c", 0, 0, 0.3807], ["Ni", "3a", 0, 0, 0], ["Sn", "9d", 0.5, 0, 0.5], ["O", "6c", 0, 0, 0.2428], ["O", "18h", 0.1512, 0.8488, 0.0895]], "relaxed_in": "r²SCAN+U (U = 2.4 eV on Ni)", "before_relaxation": {"source": "a calculated one, made by putting other elements into a structure from the Materials Project or the Crystallography Open Database and relaxing it with the learned potential PET-OMat", "space_group": "R-3m", "cell": {"a": 6.309, "c": 14.934}, "sites": [["Li", "6c", 0, 0, 0.3811], ["Ni", "3a", 0, 0, 0], ["Sn", "9d", 0.5, 0, 0.5], ["O", "6c", 0, 0, 0.2436], ["O", "18h", 0.1514, 0.8486, 0.0891]]}}, "values": {"formation_energy_eV_per_atom": -1.925, "energy_above_hull_meV_per_atom": 9, "band_gap_eV": 2.54, "gap_is_direct": true, "least_direct_gap_eV": 2.54, "density_g_per_cm3": 5.58, "volume_Å3_per_atom": 11.83, "magnetic_order": "antiferromagnetic", "kind_of_order_is_decided_in_this_method": true, "net_moment_μB_per_formula_unit": 0.0, "formation_energy_with_spin_orbit_eV_per_atom": -1.92, "band_gap_with_spin_orbit_eV": 2.54, "dimensions_of_bonding": 3, "is_polar": false, "nearest_neighbours_Å": {"Li–O": 2.03, "Sn–O": 2.07, "Ni–O": 2.1}, "neighbours": {"Li": "4 O (1 at 2.03 and 3 at 2.06 Å) [LiO₄ tetrahedron]", "Ni": "6 O at 2.10 Å [NiO₆ octahedron, angles 85 to 95°]", "Sn": "6 O (4 at 2.07 and 2 at 2.12 Å) [SnO₆ octahedron, angles 83 to 97°]", "O1": "1 Li at 2.03 Å and 3 Sn at 2.12 Å", "O2": "1 Li at 2.06 Å, 2 Sn at 2.07 Å and 1 Ni at 2.10 Å"}, "shortest_distances_of_other_pairs_Å": {"Ni–Sn": 3.04, "Sn–Sn": 3.12, "Li–Li": 3.51, "Li–Sn": 3.58, "Li–Ni": 3.67}, "lowest_mixture_of_other_formulas": [{"formula": "SnO2", "space_group": "P4_2/mnm", "share_of_atoms": 0.429, "formation_energy_eV_per_atom": -1.968, "structure_is_from": "the Materials Project"}, {"formula": "Li2SnO3", "space_group": "C2/c", "share_of_atoms": 0.429, "formation_energy_eV_per_atom": -2.135}, {"formula": "NiO", "space_group": "Fm-3m", "share_of_atoms": 0.143, "formation_energy_eV_per_atom": -1.234, "structure_is_from": "the Materials Project"}], "energy_above_that_mixture_meV_per_atom": 9}, "notes_on_the_results": {"notes": ["Through its 4 O, Li shares corners with 3 Ni and 9 Sn. Through its 6 O, Ni shares edges with 6 Sn, and corners with 6 Li. Through its 6 O, Sn shares edges with 2 Ni and 4 Sn, and corners with 6 Li.", "Occupations of the d shells' natural orbitals, out of 1 for each spin, with U = 2.4 eV on Ni: Ni, majority 1.00 × 5 and minority 1.00 × 2, 0.99, 0.15 × 2."]}, "run_times": {"relaxation_and_ground_state": ["The learned potential PET-OMat, first guess at the structure, which DFT may not use (14 atoms): 11 s on 4 vCPUs (AMD EPYC).", "r²SCAN+U single point, 5 runs: from 5 s (14 atoms, 4×4×4 k-mesh, light settings) to 14 s (14 atoms, 6×6×6 k-mesh, spin-polarised) on 4 vCPUs, summing to 52 s.", "r²SCAN+U single point, 3 runs (28 atoms, spin-polarised): from 7 s (108 k-points) to 11 s (32 k-points, light settings) on 16 vCPUs, summing to 26 s.", "r²SCAN+U relaxation (14 atoms, 4×4×4 k-mesh, spin-polarised, 6 steps): 11 s on 16 vCPUs (Intel Xeon).", "r²SCAN+U single point with band energies, 3 runs (28 atoms, spin-polarised): from 6 s (25 k-points, bands at 7 k-points) to 19 s (108 k-points, bands at 39 k-points) on 16 vCPUs, summing to 39 s.", "r²SCAN+U+SOC single point with band energies (28 atoms, 25 k-points, bands at 7 k-points): 13 s on 16 vCPUs (AMD EPYC).", "Together these used 28 vCPU-minutes."]}}